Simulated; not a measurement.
{"formula": "NbCr2", "space_group": "Fd-3m", "property": "relaxed structure and ground state", "method": {"name": "optB88-vdW", "program": "VASP 6.6.1", "in_general": "The crystal is relaxed with density functional theory in VASP, a plane-wave PAW code, using optB88-vdW, a nonlocal van der Waals functional, with spin. DFT starts from a learned potential's guess (PET-MAD or PET-OMat) where that lies near the starting structure, and from the starting structure too where the guess goes far. A few collinear magnetic orders are tried wherever a moment survives, and the relaxation keeps the starting symmetry unless such an order lowers it. All this is at 0 K, for perfectly ordered crystals, without zero-point energy, spin–orbit coupling or a Hubbard U. VASP gives the energies, forces and stresses, and our own optimiser moves the atoms and the cell, with the stress corrected for the finite cutoff."}, "structure": {"origin_choice": 2, "cell": {"a": 6.93}, "sites": [["Nb", "8a", 0.125, 0.125, 0.125], ["Cr", "16d", 0.5, 0.5, 0.5]], "relaxed_in": "optB88-vdW", "starting_structure": "a measured one from the Crystallography Open Database", "before_relaxation": {"space_group": "Fd-3m", "origin_choice": 2, "cell": {"a": 6.974}, "sites": [["Nb", "8a", 0.125, 0.125, 0.125], ["Cr", "16d", 0.5, 0.5, 0.5]]}}, "values": {"volume_Å3_per_atom": 13.87, "density_g_per_cm3": 7.86, "formation_energy_eV_per_atom": -0.018, "band_gap_eV": 0.0, "magnetic_order": "none"}, "measured": ["Measured at an unlisted temperature: a = 6.974 Å (Izvestiya Akademii Nauk SSSR, Neorganicheskie Materialy 1, 2205, 1965; COD 1524739). The relaxed volume is 1.9% smaller."], "notes_on_the_results": {"notes": ["Relaxed NbCr₂: space group Fd-3m, 6 atoms in the primitive cell, 13.87 Å³ per atom, 7.86 g/cm³", "Neighbours: Nb has 12 Cr at 2.87 Å and 4 Nb at 3.00 Å. Cr has 6 Cr at 2.45 Å and 6 Nb at 2.87 Å [icosahedron].", "Formation energy: −0.018 eV per atom, from bcc Nb (space group Im-3m) and antiferromagnetic bcc Cr (space group Im-3m).", "Magnetism: no moments. No lower state came from starting with parallel or opposed spins.", "Band gap (optB88-vdW): none, so it is a metal. The density of states at the Fermi level, averaged over about 0.1 eV, is 1.27 per eV per atom."]}, "run_times": {"this_calculation": ["VASP, optB88-vdW single point, 17 runs: from 38 s (6 atoms, 8×8×8 k-mesh, light settings) to 22 min (12 atoms, 108 k-points, spin-polarised, light settings) on 16 vCPUs, summing to 66 min.", "The learned potential PET-OMat, finite-difference Hessian to precondition DFT's relaxation (6 atoms): 10 s on 4 vCPUs (AMD EPYC).", "VASP, optB88-vdW relaxation (6 atoms, 6×6×6 k-mesh, 3 steps): 1.7 min on 16 vCPUs (AMD EPYC).", "VASP, optB88-vdW single point with band energies (6 atoms, 8×8×8 k-mesh, bands at 68 k-points): 1.8 min on 16 vCPUs (AMD EPYC).", "Together these used 19 vCPU-hours."]}}